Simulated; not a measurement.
{"step": "SiF3N(CH3)2* → SiF2N(CH3)2* + F*", "face": "NiSi₂(111)", "about": "Part of a network of reactions for the thermal atomic layer deposition of NiSi2 on itself. The slab was cut from the crystal at rev-vdW-DF2's lattice (a = 5.437 Å), and is 10.9 Å thick, with its lowest 50% of atoms held and Si outermost. In rev-vdW-DF2 it had the lowest surface energy of 18 endings of 9 low-index faces that aren't polar, each in its smallest cell, at chemical potentials midway between those of the film's equilibria with its two neighbouring solids. In rev-vdW-DF2's tests of this slab with Cl, CO and an adatom, a finer k-mesh than the energies' moved an energy of adsorption by up to 0.02 eV (2.5%), a wider cell (where the site was the same) by 0.009 eV (1.1%), and more held layers by 0.01 eV (1.2%), where the percentages are of those energies' mean size.", "method": "Plane-wave PAW DFT in our DFT code. rev-vdW-DF2 made the structures and vibrations, from starts that learned potentials proposed, and r²SCAN+rVV10, optB88-vdW and RPBE are single points on those structures. optB88-vdW is close kin to rev-vdW-DF2, so their agreement shows little, and RPBE has no dispersion, so it binds large fragments too weakly. A star marks what is adsorbed. Each fragment is alone in its cell on a clean face, where a film that grows is crowded and rough. Energies are electronic, with no zero-point energy unless they say so. The slab is Ni36Si72, with its lowest 54 atoms held, in a cell of 1.15 nm² by 27.5 Å, with a dipole correction. Its k-mesh is 2×2 shifted for structures and 3×3 shifted for energies, which are extrapolated from a Gaussian smearing of 0.2 eV. Each energy had a search for lower electronic states. rev-vdW-DF2's also tested for a magnet, and the other methods have spin only where it found one. Wavenumbers are with the slab held still, so by the reduced mass the stretch of a bond to one of its atoms is too low, by up to about half where that atom is much the lighter. Reactants and products are each at their lowest found, and apart, from runs that aren't among those timed here. For a metal complex that any cycle doses, a whole silane, H2, O2, O3 and N2O, that is only among the forms in which it lands from the gas. Free molecules and solids were relaxed in rev-vdW-DF2 too, in cells and meshes of their own, and each method has one cutoff for them and the slab. Atoms count as bonded within 1.22 times the sum of their covalent radii plus 0.1 Å, and hollows of different stacking aren't told apart.", "search": "The learned potential PET-MAD began 18 scans and 40 guesses with the bonds half made, and refined the lowest, which it also tried at 24 other places. Another learned potential climbed from 32 copies of the lowest tops. DFT tried 2 of the lowest paths, and a lower one may exist. Moves between sites and conformers are taken to be faster than the step. One calculator jumped between all these structures, which is the likely cause of any warning on its trajectory's energy.", "known_errors": ["Against 15 barriers of small molecules on Ru, Rh, Ir and NiAl, derived from measurements (three are those of functionals that match molecular beams, one of them RPBE), the mean absolute error was 0.41 eV (46% of the mean size) in rev-vdW-DF2, 0.50 (55%) in r²SCAN+rVV10, 0.35 (39%) in optB88-vdW and 0.16 (18%) in RPBE. On average rev-vdW-DF2 put the 7 from the gas 0.56 eV (77%) too low, the 5 splittings on the surface 0.29 eV (31%) too low and the 3 recombinations 0.28 eV (22%) too high. In rev-vdW-DF2, 29 differences between them of over 0.2 eV (0.87 on average) were 58% off, and 86% had the right sign. So rev-vdW-DF2 missed our pass mark (0.2 eV and 25%, with differences under 50% off and 85% right in sign). RPBE met it. Trends between faces are barely tested. No measured case had a halogen, a precursor or a large ligand, or was on Mo or a silicide.", "A random 162 steps were searched again on PET-MAD alone, about three times as hard and from another seed. In rev-vdW-DF2 its top was over 0.1 eV lower (about 14% of a typical barrier) in 24, and that much higher in 11. Only 10 of the lower ones were converged saddles that lead to the products, and those were at most 0.5 eV lower.", "As a test of the program alone, VASP made r²SCAN+rVV10 single points on the same structures for 1099 steps of smaller fragments without spin. Its barriers differed from our DFT code's by a mean 0.004 eV (0.6% of their mean size), and by at most 0.03."], "outcome": "The top is a saddle that was converged on DFT's forces, with a negative curvature along its mode. DFT relaxations from its two sides gave the structures before and after it. Those could stop at 0.05 eV/Å, so either may be a shelf and no true minimum. It's the highest point of a path of several stages, not all of which DFT followed. The reactants are still whole on both sides of this saddle, so it only changes how they're bound. A further search went on from there towards the products, and its top lies 0.09 eV lower in rev-vdW-DF2.", "top_above_the_reactants_eV": {"rev-vdW-DF2": 0.54, "r²SCAN+rVV10": 0.49, "optB88-vdW": 0.6, "RPBE": 0.99, "range": "0.50 eV, 76% of their mean size (0.11 eV without RPBE)"}, "top_above_the_free_molecule_eV": {"rev-vdW-DF2": 0.05, "r²SCAN+rVV10": -0.05, "optB88-vdW": -0.01, "RPBE": 1.25, "range": "1.30 eV, 382% of their mean size (0.10 eV without RPBE)", "signs": "differ"}, "reaction_energy_eV": {"rev-vdW-DF2": -0.47, "r²SCAN+rVV10": -0.58, "optB88-vdW": -0.42, "RPBE": -0.15, "range": "0.43 eV, 106% of their mean size (0.16 eV without RPBE)", "signs": "agree"}, "rates": {"about": "By transition-state theory, at kT/h over the highest in free energy of the top and the two sides, with no tunnelling, diffusion or count of equivalent paths. Where two fragments meet, a constant is per site, and is to be multiplied by both coverages. The adsorbate's atoms vibrate harmonically on a rigid slab, with imaginary modes and those under 50 cm⁻¹ raised to that, which understates the entropy of what is loosely bound.", "°C": [200, 300, 400], "forward": {"rev-vdW-DF2_zero_point_change_to_the_top_eV": 0.0, "rev-vdW-DF2_prefactor_over_the_top_at_300_°C_per_s": "4.9e+10", "log10_rate_constant_per_s": {"rev-vdW-DF2": [4.9, 5.9, 6.6], "r²SCAN+rVV10": [5.4, 6.3, 7.0], "optB88-vdW": [4.3, 5.4, 6.2], "RPBE": [0.1, 2.0, 3.2], "range": [5.3, 4.3, 3.8], "range_without_RPBE": [1.1, 0.9, 0.8]}}, "backward": {"rev-vdW-DF2_zero_point_change_to_the_top_eV": 0.01, "rev-vdW-DF2_prefactor_over_the_top_at_300_°C_per_s": "2.9e+12", "log10_rate_constant_per_s": {"rev-vdW-DF2": [1.6, 3.5, 4.8], "r²SCAN+rVV10": [0.9, 2.9, 4.3], "optB88-vdW": [1.5, 3.4, 4.8], "RPBE": [0.2, 2.3, 3.8], "range": [1.4, 1.2, 1.0], "range_without_RPBE": [0.7, 0.6, 0.5]}}, "from_the_gas": {"about": "Of an ideal gas that is trapped at every collision, and then either leaves or takes this step, on 15 sites a nm².", "collisions_per_site_and_s_at_10_Pa": [7100.0, 6500.0, 6000.0], "log10_chance_per_collision": {"rev-vdW-DF2": [-7.1, -6.8, -6.6], "r²SCAN+rVV10": [-6.0, -5.9, -5.9], "optB88-vdW": [-6.4, -6.3, -6.1], "RPBE": [-19.9, -17.4, -15.6], "range": [13.9, 11.5, 9.7], "range_without_RPBE": [1.1, 0.9, 0.7]}}}, "in_rev-vdW-DF2": {"apart": {"SiF3N(CH3)2*": "no bond to the slab", "SiF2N(CH3)2*": "N to 1 Si; Si to 1 Si", "F*": "F to 1 Si"}, "along_the_path": {"before": {"eV_against_the_top_on_the_structures_mesh": -0.54, "parting_Si10–F11_Å": 1.59, "bonded": "no bond to the slab"}, "top": {"eV_against_the_top_on_the_structures_mesh": 0.0, "parting_Si10–F11_Å": 1.62, "bonded": "N to 1 Si; Si to 1 Si"}, "after": {"eV_against_the_top_on_the_structures_mesh": -0.13, "parting_Si10–F11_Å": 1.62, "bonded": "N to 1 Si; Si to 1 Si"}}, "at_the_top": {"bonds_to_the_slab_Å": {"N5–Si(s)": [2.0], "Si10–Si(s)": [2.83]}, "own_bonds_Å": {"C1–N5": 1.5, "N5–C6": 1.5, "N5–Si10": 1.87, "Si10–F11": 1.62, "Si10–F12": 1.62, "Si10–F13": 1.62}, "bader_charge_e": -0.35, "bader_charges_e": {"C1": 0.25, "N5": -1.49, "C6": 0.25, "Si10": 2.98, "F11": -0.84, "F12": -0.87, "F13": -0.87}, "work_function_eV": {"clean": 4.74, "with_it": 4.55}, "largest_move_of_a_slab_atom_Å": 0.11, "wavenumbers_cm-1": "100i 53 60 86 124 137 167 189 226 244 262 280 296 323 396 408 478 566 673 791 842 901 973 1077 1090 1156 1198 1385 1411 1422 1432 1443 1453 2942 2947 3022 3026 3033 3063", "structure_Å": "C1 0.00 0.00 2.72; H2 -1.06 0.07 2.43; H3 0.10 0.12 3.80; H4 0.40 -0.97 2.40; N5 0.75 1.11 2.02; C6 0.21 2.41 2.54; H7 -0.88 2.43 2.38; H8 0.44 2.50 3.61; H9 0.67 3.25 2.00; Si10 2.56 1.01 2.47; F11 2.42 0.96 4.08; F12 2.90 -0.56 2.31; F13 3.15 2.52 2.46; Si(s) 0.38 0.98 0.06; Si(s) 4.09 0.96 0.08"}}, "notes": ["SiF3N(CH3)2* is taken as it lands from the gas, with no full bond from its Si to the slab. A form with one may be much lower, and may be the one in which it lands on another face.", "In RPBE the reactant lies above the free molecule at this structure, so that method's rates here mean little."], "run_times": ["a search for a fragment's poses with the learned potential PET-MAD (121 atoms): 2,731 s on 16 vCPUs (Intel Xeon).", "a search for a step's saddles with the learned potential PET-MAD, 2 runs (121 atoms): 1,315 to 3,757 s each on 16 vCPUs (AMD EPYC, Intel Xeon).", "rev-vdW-DF2 search for a saddle and its ends in our DFT code, with the learned potential PET-MAD choosing the steps, 3 runs (121 atoms): 429 to 1,101 s each on 16 vCPUs (AMD EPYC, Intel Xeon).", "rev-vdW-DF2 relaxation of a slab in our DFT code (108 atoms): 33 s on 16 vCPUs (AMD EPYC).", "rev-vdW-DF2 single point on a slab in our DFT code, with a search for lower electronic states, 3 runs (108 to 121 atoms): 26 to 331 s each on 16 vCPUs (AMD EPYC).", "r²SCAN+rVV10 single point on a slab in our DFT code, with a search for lower electronic states, 2 runs (108 to 121 atoms): 128 to 180 s each on 16 vCPUs (AMD EPYC).", "optB88-vdW single point on a slab in our DFT code, with a search for lower electronic states, 2 runs (108 to 121 atoms): 47 to 157 s each on 16 vCPUs (AMD EPYC, Intel Xeon).", "RPBE single point on a slab in our DFT code, with a search for lower electronic states, 2 runs (108 to 121 atoms): 45 to 99 s each on 16 vCPUs (AMD EPYC, Intel Xeon).", "searches for saddles and their ends with a learned potential, and not DFT (121 atoms): 40 s on one shared H100.", "rev-vdW-DF2 force constants of an adsorbate by finite differences in our DFT code, 3 runs (121 atoms): 425 to 762 s each on 16 vCPUs (AMD EPYC, Intel Xeon)."]}